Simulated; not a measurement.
{"formula": "Ca2Pd2Pt4P", "space_group": "I4/mmm", "property": "orbital make-up of the electronic states", "method": {"name": "r²SCAN, with Löwdin's projections of the states", "program": "our DFT code", "known_error": "In our tests on 61 crystals, our DFT code and VASP agreed within 0.05 eV on a centre and 1 point on a share nine times in ten, but another choice of orbitals often changes a share by 10 to 60% of itself, and typically moves a centre by 0.1 eV, or by 0.3 for an early metal's d and 0.7 for a metal's p."}, "notes": ["Our DFT code projects the states on free atoms' orbitals, made orthogonal by Löwdin's method, and our own script averages over energy, so counts and shares are approximate.", "A shell's centre is the mean energy of the middle 80% of its filled states, over all its element's atoms, and its marks are the means around their 10% and 90% points. Its count includes its share of the bonds, so a formally empty shell has one too.", "Energies are from the Fermi level, and states are counted down to −12 eV, or −17 for P 3p. A shell may have gaps between its marks, so its centre is a mean and needn't be a level. Weight in a distant band can pull a mark far out, and the centre too.", "Densities of states are of both spins, and are converged to about 5%, except beside narrow peaks and in dips. Those at the Fermi level are averaged over about 0.1 eV, so beside a steep edge they take in its tail.", "The rest of the states lies in shells that aren't named, such as most elements' outer s, or in no orbital, as between the atoms. Most metals' empty p shells aren't projected on, so their neighbours' counts and shares take in part of that weight.", "The empty d shell of Ca is projected on for the shares, and not for the counts.", "The d shell of Ca is wide enough to take in part of the neighbours' states, so its weight at the Fermi level can be too high.", "These states are calculated without spin–orbit coupling, which would split Pt 5d."], "values": {"filled_shells": {"Pd 4d": {"electrons_per_atom": 9.4, "centre_eV": -3.2, "lower_mark_eV": -5.0, "upper_mark_eV": -1.6}, "Pt 5d": {"electrons_per_atom": 9.1, "centre_eV": -3.48, "lower_mark_eV": -5.4, "upper_mark_eV": -1.6}, "P 3p": {"electrons_per_atom": 3.5, "centre_eV": -6.2, "lower_mark_eV": -7.9, "upper_mark_eV": -1.6}}, "states_at_the_fermi_level_per_eV_per_atom": 0.48, "mean_states_per_eV_per_atom_in_ranges_from_the_fermi_level": {"−1.5 to 0 eV": 0.47, "−0.3 to 0 eV": 0.32, "0 to 0.3 eV": 0.38, "0 to 1.5 eV": 0.37}, "shares_at_the_fermi_level_percent": {"Pt 5d": 45, "Pd 4d": 16, "P 3p": 14, "Ca 3d": 4, "the rest": 21}, "states_at_the_fermi_level_per_eV_per_atom_of_its_element": {"Ca 3d": 0.088, "Pd 4d": 0.35, "Pt 5d": 0.49, "P 3p": 0.6}}, "structure": {"cell": {"a": 5.994, "c": 8.697}, "sites": [["Ca", "4d", 0, 0.5, 0.25], ["Pd", "4e", 0, 0, 0.2659], ["Pt", "8h", 0.2673, 0.2673, 0], ["P", "2a", 0, 0, 0]], "relaxed_in": "r²SCAN", "starting_structure": "a calculated one from the Alexandria database"}, "ground_state": {"method": "r²SCAN", "program": "our DFT code", "energy_above_hull_meV_per_atom": 40, "magnetic_order": "none"}, "notes_on_the_results": {"notes": ["Within 1.5 eV of the Fermi level the density of states, per eV and atom and averaged over about 0.1 eV, is highest (1.10) at −1.30 eV. Within 1.5 eV of the Fermi level it is lowest (0.13) at −0.55 eV."]}, "run_times": {"this_property": ["Our DFT code, r²SCAN single point with density of states, 2 runs (9 atoms, 8×8×8 k-mesh, 15×15×15 k-mesh for the density of states): 20 to 21 s each on 16 vCPUs (AMD EPYC).", "Of these, the runs added for the analysis of the shells (methods run: r²SCAN) used 5.3 vCPU-minutes.", "Of these, the runs added for the analysis of the Fermi level (methods run: r²SCAN) used 5.6 vCPU-minutes.", "A calculation may also rest on runs that weren't added for it."]}}